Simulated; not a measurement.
{"formula": "C8H4N2O2", "space_group": "P2_1/c", "property": "orbital make-up of the electronic states", "method": {"name": "r²SCAN+rVV10, with Löwdin's projections of the states", "program": "our DFT code", "known_error": "In our tests on 61 crystals, our DFT code and VASP agreed within 0.05 eV on a centre and 1 point on a share nine times in ten, but another choice of orbitals often changes a share by 10 to 60% of itself, and typically moves a centre by 0.1 eV, or by 0.3 for an early metal's d and 0.7 for a metal's p."}, "notes": ["Our DFT code projects the states on free atoms' orbitals, made orthogonal by Löwdin's method, and our own script averages over energy, so counts and shares are approximate.", "A shell's centre is the mean energy of the middle 80% of its filled states, over all its element's atoms, and its marks are the means around their 10% and 90% points. Its count includes its share of the bonds, so a formally empty shell has one too.", "Energies are from the valence-band top, and states are counted down to −12 eV. A shell may have gaps between its marks, so its centre is a mean and needn't be a level. Weight in a distant band can pull a mark far out, and the centre too.", "The shares of the highest filled and the lowest empty state are means over any states that are degenerate with them. Those within 0.3 eV can differ, since a flatter band nearby can outweigh that state.", "The rest of the states lies in shells that aren't named, such as most elements' outer s, or in no orbital, as between the atoms.", "The remaining notes are on the crystal's structure and ground state.", "In a crystal of molecules, the gap in r²SCAN+rVV10 was typically 35 to 45% narrower than by G₀W₀ in our tests."], "caution": "Some of these results are doubtful; see the notes after them.", "values": {"filled_shells": {"C 2p": {"electrons_per_atom": 2.5, "centre_eV": -5.5, "lower_mark_eV": -10.0, "upper_mark_eV": -0.9}, "H 1s": {"electrons_per_atom": 0.6, "centre_eV": -6.69, "lower_mark_eV": -9.9, "upper_mark_eV": -4.1}, "O 2p": {"electrons_per_atom": 4.0, "centre_eV": -5.82, "lower_mark_eV": -9.5, "upper_mark_eV": -2.7}, "N 2p": {"electrons_per_atom": 3.6, "centre_eV": -3.94, "lower_mark_eV": -9.4, "upper_mark_eV": -1.8}}, "shares_within_0.3_eV_of_the_valence_band_top_percent": {"C 2p": 85, "N 2p": 12, "O 2p": 3, "the rest": 1}, "shares_within_0.3_eV_of_the_conduction_band_bottom_percent": {"C 2p": 85, "N 2p": 6, "O 2p": 4, "the rest": 4}, "shares_of_the_highest_filled_state_percent": {"C 2p": 83, "N 2p": 13, "O 2p": 4, "the rest": 1}, "shares_of_the_lowest_empty_state_percent": {"C 2p": 86, "N 2p": 5, "O 2p": 3, "the rest": 6}}, "structure": {"cell": {"a": 7.313, "b": 3.603, "c": 11.964, "beta": 98.4}, "sites": [["C", "4e", 0.0476, 0.1369, 0.392], ["C", "4e", 0.1252, 0.0104, 0.5973], ["C", "4e", 0.1661, 0.1397, 0.4927], ["C", "4e", 0.4001, 0.2171, 0.6231], ["H", "4e", 0.0867, 0.2387, 0.3138], ["H", "4e", 0.4615, 0.6928, 0.3438], ["O", "4e", 0.3435, 0.227, 0.0108], ["N", "4e", 0.2803, 0.0654, 0.678]], "relaxed_in": "r²SCAN+rVV10", "starting_structure": "a measured one from the Crystallography Open Database"}, "ground_state": {"method": "r²SCAN+rVV10", "program": "our DFT code", "energy_above_hull_meV_per_atom": 303, "magnetic_order": "none"}, "notes_on_the_results": {"notes": ["What a shell has below the lowest energy that is counted, as in the 2s bands of N, O and F, is left out, so its count can be short. That limit may run through a band here, so the marks and centres of C 2p may depend on it."]}, "run_times": {"this_property": ["Our DFT code, r²SCAN+rVV10 single point with density of states (32 atoms, 84 k-points, 600-point k-mesh for the density of states): 33 s on 16 vCPUs (AMD EPYC)."]}}